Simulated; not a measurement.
{"formula": "CuAu3Zn6", "space_group": "P2_1/m", "property": "Mössbauer parameters", "of": {"nucleus": "197Au"}, "method": {"name": "r²SCAN", "program": "dft", "known_error": "Those of linear gold(I) were 11 to 38% too small, and those of square-planar gold(III) up to 1.9 mm/s off, most of all where the measured one is near zero."}, "notes": ["Spin–orbit coupling is left out, which can move the gradients at and beside Au. In our tests it moved some heavy elements' by next to nothing, and Bi's in Bi₂Se₃ by over half.", "Where the asymmetry is near 1, the signs and Vzz's axis say little.", "The line was fitted to shifts from −1.47 to +2.45 mm/s, so one outside that range may be further off."], "caution": "Some of these results are doubtful; see the notes after them.", "structure": {"cell": {"a": 7.376, "b": 4.418, "c": 9.624, "beta": 109.99}, "sites": [["Cu", "2e", 0.1014, 0.25, 0.0651], ["Au", "2e", 0.3289, 0.25, 0.8794], ["Au", "2e", 0.7007, 0.25, 0.4784], ["Au", "2e", 0.917, 0.25, 0.2705], ["Zn", "2e", 0.1047, 0.25, 0.5709], ["Zn", "2e", 0.2985, 0.25, 0.3558], ["Zn", "2e", 0.4937, 0.25, 0.1732], ["Zn", "2e", 0.4999, 0.25, 0.6666], ["Zn", "2e", 0.7253, 0.25, 0.9697], ["Zn", "2e", 0.9125, 0.25, 0.7861]], "relaxed_in": "r²SCAN", "starting_structure": "a calculated one from the Alexandria database"}, "values": {"sites": {"Au1": {"isomer_shift_mm_per_s": null, "quadrupole_splitting_mm_per_s": -0.71, "Vzz_1e21_V_per_m2": -6.25, "asymmetry": 0.64, "Vzz_axis": "towards a neighbouring Cu"}, "Au2": {"isomer_shift_mm_per_s": null, "quadrupole_splitting_mm_per_s": -0.39, "Vzz_1e21_V_per_m2": -3.28, "asymmetry": 0.93, "Vzz_axis": "at 17° to its shortest bond (to Zn)"}, "Au3": {"isomer_shift_mm_per_s": null, "quadrupole_splitting_mm_per_s": -0.68, "Vzz_1e21_V_per_m2": -5.76, "asymmetry": 0.83, "Vzz_axis": "along its bonds to Au and Cu"}}}, "ground_state": {"method": "r²SCAN", "program": "dft", "energy_above_hull_meV_per_atom": 20, "magnetic_order": "none"}, "notes_on_the_results": {"notes": ["The parameters are for atoms at rest. Velocities are for the γ ray of 77.3 keV. The splitting has the sign of eQVzz, for the ground level's tabulated quadrupole moment Q of +547 mb (Stone, IAEA, INDC(NDS)-0833, 2021). A site's number counts its element's sites in the structure's order.", "At Au1 the isomer shift comes out as +2.38 mm/s.", "At Au1, a coarser mesh of k-points changes the quadrupole splitting by 0.06 mm/s.", "At Au2 the isomer shift comes out as +2.81 mm/s.", "At Au2, a coarser mesh of k-points changes the quadrupole splitting by 0.06 mm/s.", "At Au3 the isomer shift comes out as +2.24 mm/s.", "By Löwdin's projections in the DFT code, Au1's d orbitals hold 9.78 electrons, and dxy + dx²−y² − (dxz + dyz)/2 − dz² is +0.01, with z along the axis of Vzz; Au2's d orbitals hold 9.77 electrons, and dxy + dx²−y² − (dxz + dyz)/2 − dz² is 0.00, with z along the axis of Vzz; Au3's d orbitals hold 9.78 electrons, and dxy + dx²−y² − (dxz + dyz)/2 − dz² is 0.00, with z along the axis of Vzz. These counts move charge from anions to cations, so they compare only between sites with like neighbours, and to about 0.03 electron. A positive imbalance makes Vzz more positive, but uneven p orbitals, which aren't counted, often outweigh it.", "The isomer shift is against a source in Pt, from the density at the nucleus by a straight line that is fitted to the measured shifts of 12 sites. It misses those by nearly a fifth of their range, so the shift isn't given as a value."]}, "run_times": {"this_property": ["r²SCAN single point with electric field gradients (20 atoms, 630 k-points): 68 s on 16 vCPUs (Intel Xeon).", "r²SCAN single point with electric field gradients on a coarser k-mesh as a check (20 atoms, 320 k-points): 56 s on 4 vCPUs (Intel Xeon).", "r²SCAN single point (20 atoms, 320 k-points): 35 s on 16 vCPUs (AMD EPYC).", "Together these used 31 vCPU-minutes."]}}